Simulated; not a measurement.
{"formula": "Ta3Fe8Pt", "space_group": "R3m", "property": "magnetic ground state among collinear orders", "method": {"name": "r²SCAN", "program": "dft", "known_error": "On metals of V to Ni other than oxides and halides in our tests, it told rightly whether a magnet has a net moment or is an antiferromagnet in 82 of 96, made strong magnets' net moments 14% too large on average, and gave moments to 13 of 22 that have no magnetic order. Its competing phases and elements may have used any of our builds. Put on one zero, their energies agreed within 0.13 meV per atom in nine of ten, but about one magnetic run in fifty ended in another state."}, "notes": ["The moments are spins alone, and a site's is that within a sphere whose radius is about 0.4 of its atom's shortest bond.", "A label such as Ta1 counts that element's sites, in the structure's order.", "The values with spin–orbit coupling rest on a further run, with no atom moved and the spins started along c. All the others leave it out.", "Moments that are too large can reverse the polarisation's sign, as they do in iron.", "r²SCAN puts the magnetic metals Cr, Fe and Co too low in energy beside many of their compounds, so one that has been made can seem unstable, most of all where that element is among its competing phases.", "In our tests r²SCAN made most magnetic metals' net moments too large, a few by over half. A weak moment can be several times too large, and even a large one may not be real."], "caution": "Some of these results are doubtful; see the notes after them.", "structure": {"cell": {"a": 4.814, "c": 23.626}, "sites": [["Ta", "3a", 0, 0, 0], ["Ta", "3a", 0, 0, 0.1268], ["Ta", "3a", 0, 0, 0.5074], ["Fe", "3a", 0, 0, 0.3157], ["Fe", "3a", 0, 0, 0.8146], ["Fe", "9b", 0.1651, 0.8349, 0.3988], ["Fe", "9b", 0.1673, 0.8327, 0.8982], ["Pt", "3a", 0, 0, 0.629]], "relaxed_in": "r²SCAN", "starting_structure": "a guess, made by putting other elements into another crystal's structure, and relaxing or resizing it with learned potentials"}, "values": {"magnetic_order": "ferrimagnetic", "kind_of_order_is_decided_in_this_method": true, "net_moment_μB_per_formula_unit": 16.53, "magnetisation_T": 1.22, "site_moments_μB": {"Ta1": -0.57, "Ta2": -0.43, "Ta3": -0.47, "Fe1": 2.45, "Fe2": 2.49, "Fe3": 2.35, "Fe4": 2.43, "Pt": 0.21}, "spin_polarisation_at_fermi_level_percent": -18, "with_spin_orbit": {"sizes_of_spin_moments_μB": {"Ta": {"from": 0.42, "to": 0.56}, "Fe": {"from": 2.34, "to": 2.48}, "Pt": 0.22}, "net_spin_moment_μB_per_formula_unit": 16.54}, "without_it_on_the_same_k_points": {"sizes_of_spin_moments_μB": {"Ta": {"from": 0.43, "to": 0.57}, "Fe": {"from": 2.34, "to": 2.48}, "Pt": 0.21}, "net_spin_moment_μB_per_formula_unit": 16.51}, "list_of_orders": [{"order": "parallel spins on Fe1, Fe2, Fe3 and Fe4 with Ta1 opposed", "energy_meV_per_magnetic_atom": 0}, {"order": "spins opposed in none of the Fe1–Fe3 pairs at 2.40 Å, none of the Fe4–Fe4 pairs at 2.40 Å, all of the Fe2–Fe3 pairs at 2.40 Å, none of the Fe2–Fe4 pairs at 2.42 Å and none of the Fe1–Fe4 pairs at 2.42 Å", "energy_meV_per_magnetic_atom": 44}, {"order": "spins opposed in none of the Fe1–Fe3 pairs at 2.40 Å, none of the Fe4–Fe4 pairs at 2.40 Å, none of the Fe2–Fe3 pairs at 2.40 Å, none of the Fe2–Fe4 pairs at 2.42 Å and all of the Fe1–Fe4 pairs at 2.42 Å", "energy_meV_per_magnetic_atom": 45}]}, "ground_state": {"method": "r²SCAN", "program": "dft", "energy_above_hull_meV_per_atom": 12}, "notes_on_the_results": {"notes": ["By their coarse meshes of k-points, the list's energies can be several meV off.", "The polarisation is averaged over about 0.1 eV, and is negative since it favours the minority spin.", "This is the lowest state found from 26 collinear starts. The list's distances and energies, per Fe, are from rougher runs with fewer k-points, on the structure relaxed from parallel spins. With the two compared states relaxed and with the full k-points, the best other state of short period whose large spins aren't parallel (spins opposed in none of the Fe1–Fe3 pairs at 2.40 Å, 2/3 of Fe4–Fe4 at 2.40 Å, 1/3 of Fe2–Fe3 at 2.40 Å, none of Fe2–Fe4 at 2.42 Å and 1/3 of Fe1–Fe4 at 2.42 Å) lies 75 meV per Fe higher. An order that turns over less often, as with two layers up and two down, or unevenly, as with one spin in four, lies closer to parallel spins, at +42 meV per Fe with the full k-points, but isn't counted as the best other state. At least one more order whose period is longer than the shortest in its direction lies closer too, and isn't counted either. The list leaves out further states, from +52 up."]}}